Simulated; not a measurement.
{"step": "CH3CH2CH2CH2* → CH3CH2CH2CH* + H*", "face": "θ-CuAl₂(001)", "about": "Part of a network of reactions for the thermal atomic layer deposition of CuAl2 on itself. The slab was cut from the crystal at rev-vdW-DF2's lattice (a = 6.044, c = 4.870 Å), and is 7.1 Å thick, with its lowest 55% of atoms held and Al outermost. In rev-vdW-DF2 it had the lowest surface energy of 29 endings of 9 low-index faces that aren't polar, each in its smallest cell, at chemical potentials midway between those of the film's equilibria with its two neighbouring solids. In rev-vdW-DF2's tests of this slab with Cl, CO and an adatom, a finer k-mesh than the energies' moved an energy of adsorption by up to 0.07 eV (5.8%), a wider cell (where the site was the same) by 0.02 eV (1.8%), and more held layers by 0.10 eV (8.0%), where the percentages are of those energies' mean size. The film is taken to be this form of the crystal, though it may grow in another, or be amorphous.", "method": "Plane-wave PAW DFT in our DFT code. rev-vdW-DF2 made the structures and vibrations, from starts that learned potentials proposed, and r²SCAN+rVV10, optB88-vdW and RPBE are single points on those structures. optB88-vdW is close kin to rev-vdW-DF2, so their agreement shows little, and RPBE has no dispersion, so it binds large fragments too weakly. A star marks what is adsorbed. Each fragment is alone in its cell on a clean face, where a film that grows is crowded and rough. Energies are electronic, with no zero-point energy unless they say so. The slab is Al64Cu24, with its lowest 48 atoms held, in a cell of 1.46 nm² by 25 Å, with a dipole correction. Its k-mesh is 3×3 for structures and 3×3 for energies, which are extrapolated from a Gaussian smearing of 0.2 eV. Each energy had a search for lower electronic states. rev-vdW-DF2's also tested for a magnet, and the other methods have spin only where it found one. Wavenumbers are with the slab held still, so by the reduced mass the stretch of a bond to one of its atoms is too low, by up to about half where that atom is much the lighter. Reactants and products are each at their lowest found, and apart, from runs that aren't among those timed here. Atoms count as bonded within 1.22 times the sum of their covalent radii plus 0.1 Å, and hollows of different stacking aren't told apart.", "search": "The learned potential PET-MAD began 18 scans and 40 guesses with the bonds half made, and refined the lowest, which it also tried at 24 other places. Another learned potential climbed from 32 copies of the lowest tops. DFT tried 4 of the lowest paths, and a lower one may exist. Moves between sites and conformers are taken to be faster than the step. One calculator jumped between all these structures, which is the likely cause of any warning on its trajectory's energy.", "known_errors": ["Against 15 barriers of small molecules on Ru, Rh, Ir and NiAl, derived from measurements (three are those of functionals that match molecular beams, one of them RPBE), the mean absolute error was 0.41 eV (46% of the mean size) in rev-vdW-DF2, 0.50 (55%) in r²SCAN+rVV10, 0.35 (39%) in optB88-vdW and 0.16 (18%) in RPBE. On average rev-vdW-DF2 put the 7 from the gas 0.56 eV (77%) too low, the 5 splittings on the surface 0.29 eV (31%) too low and the 3 recombinations 0.28 eV (22%) too high. In rev-vdW-DF2, 29 differences between them of over 0.2 eV (0.87 on average) were 58% off, and 86% had the right sign. So rev-vdW-DF2 missed our pass mark (0.2 eV and 25%, with differences under 50% off and 85% right in sign). RPBE met it. Trends between faces are barely tested. No measured case had a halogen, a precursor or a large ligand, or was on Mo or a silicide.", "A random 162 steps were searched again on PET-MAD alone, about three times as hard and from another seed. In rev-vdW-DF2 its top was over 0.1 eV lower (about 14% of a typical barrier) in 24, and that much higher in 11. Only 10 of the lower ones were converged saddles that lead to the products, and those were at most 0.5 eV lower.", "As a test of the program alone, VASP made r²SCAN+rVV10 single points on the same structures for 1099 steps of smaller fragments without spin. Its barriers differed from our DFT code's by a mean 0.004 eV (0.6% of their mean size), and by at most 0.03."], "outcome": "The top is a saddle that was converged on DFT's forces, with a negative curvature along its mode. DFT relaxations from its two sides gave the structures before and after it. Those could stop at 0.05 eV/Å, so either may be a shelf and no true minimum.", "top_above_the_reactants_eV": {"rev-vdW-DF2": 1.49, "r²SCAN+rVV10": 1.42, "optB88-vdW": 1.55, "RPBE": 1.55, "range": "0.13 eV, 9% of their mean size (0.13 eV without RPBE)"}, "reaction_energy_eV": {"rev-vdW-DF2": 0.03, "r²SCAN+rVV10": -0.08, "optB88-vdW": 0.0, "RPBE": 0.1, "range": "0.18 eV, of values near zero (0.11 eV without RPBE)", "signs": "differ, but only by RPBE's"}, "rates": {"about": "By transition-state theory, at kT/h over the highest in free energy of the top and the two sides, with no tunnelling, diffusion or count of equivalent paths. Where two fragments meet, a constant is per site, and is to be multiplied by both coverages. The adsorbate's atoms vibrate harmonically on a rigid slab, with imaginary modes and those under 50 cm⁻¹ raised to that, which understates the entropy of what is loosely bound.", "°C": [200, 300, 400], "forward": {"rev-vdW-DF2_zero_point_change_to_the_top_eV": -0.17, "rev-vdW-DF2_prefactor_over_the_top_at_300_°C_per_s": "8.2e+12", "log10_rate_constant_per_s": {"rev-vdW-DF2": [-1.3, 1.3, 3.1], "r²SCAN+rVV10": [-0.5, 1.9, 3.6], "optB88-vdW": [-1.9, 0.8, 2.6], "RPBE": [-1.9, 0.8, 2.6], "range": [1.4, 1.1, 1.0], "range_without_RPBE": [1.4, 1.1, 1.0]}}, "backward": {"rev-vdW-DF2_zero_point_change_to_the_top_eV": -0.03, "rev-vdW-DF2_prefactor_over_the_top_at_300_°C_per_s": "1.9e+13", "log10_rate_constant_per_s": {"rev-vdW-DF2": [-2.0, 0.7, 2.6], "r²SCAN+rVV10": [-2.4, 0.4, 2.3], "optB88-vdW": [-2.9, -0.1, 2.0], "RPBE": [-1.9, 0.8, 2.7], "range": [1.0, 0.9, 0.7], "range_without_RPBE": [0.9, 0.8, 0.6]}}}, "in_rev-vdW-DF2": {"apart": {"CH3CH2CH2CH2*": "C to 1 Al", "CH3CH2CH2CH*": "C to 2 Al", "H*": "H to 1 Al"}, "along_the_path": {"before": {"eV_against_the_top_on_the_structures_mesh": -1.06, "parting_C1–H3_Å": 1.12, "bonded": "C to 2 Al"}, "top": {"eV_against_the_top_on_the_structures_mesh": 0.0, "parting_C1–H3_Å": 1.79, "bonded": "C to 2 Al; H to 1 Al"}, "after": {"eV_against_the_top_on_the_structures_mesh": -1.09, "parting_C1–H3_Å": 3.16, "bonded": "C to 2 Al; H to 2 Al"}}, "at_the_top": {"bonds_to_the_slab_Å": {"C1–Al(s)": [2.04, 2.15], "H3–Al(s)": [1.67]}, "own_bonds_Å": {"C1–C4": 1.52, "C4–C7": 1.53, "C7–C10": 1.53}, "bader_charge_e": -1.4, "bader_charges_e": {"C1": -1.02, "C4": 0.05, "C7": 0.06, "C10": 0.03}, "work_function_eV": {"clean": 4.06, "with_it": 3.86}, "largest_move_of_a_slab_atom_Å": 0.27, "wavenumbers_cm-1": "1000i 24 51 68 118 174 207 241 298 375 441 563 712 826 864 881 982 1007 1039 1071 1160 1220 1258 1273 1312 1365 1380 1431 1449 1453 1568 2788 2892 2918 2926 2936 2949 2995 3009", "structure_Å": "C1 0.00 0.00 1.59; H2 0.66 -0.75 2.06; H3 1.34 1.17 1.76; C4 -0.90 0.67 2.61; H5 -1.64 -0.08 2.97; H6 -1.53 1.46 2.12; C7 -0.21 1.30 3.82; H8 0.41 0.53 4.32; H9 0.49 2.08 3.46; C10 -1.20 1.90 4.81; H11 -1.81 2.68 4.33; H12 -1.89 1.13 5.20; H13 -0.69 2.36 5.67; Al(s) -0.92 -0.91 0.01; Al(s) 1.10 1.12 0.12"}}, "run_times": ["a search for a fragment's poses with the learned potential PET-MAD (101 atoms): 757 s on 16 vCPUs (AMD EPYC).", "a search for a step's saddles with the learned potential PET-MAD (101 atoms): 769 s on 16 vCPUs (AMD EPYC).", "rev-vdW-DF2 search for a saddle and its ends in our DFT code, with the learned potential PET-MAD choosing the steps, 2 runs (101 atoms): 812 to 1,504 s each on 16 vCPUs (AMD EPYC).", "rev-vdW-DF2 relaxation of a slab in our DFT code (88 atoms): 45 s on 16 vCPUs (AMD EPYC).", "rev-vdW-DF2 single point on a slab in our DFT code, with a search for lower electronic states, 3 runs (88 to 101 atoms): 29 to 339 s each on 16 vCPUs (AMD EPYC).", "r²SCAN+rVV10 single point on a slab in our DFT code, with a search for lower electronic states, 2 runs (88 to 101 atoms): 112 to 219 s each on 16 vCPUs (AMD EPYC).", "optB88-vdW single point on a slab in our DFT code, with a search for lower electronic states, 2 runs (88 to 101 atoms): 32 to 93 s each on 16 vCPUs (AMD EPYC).", "RPBE single point on a slab in our DFT code, with a search for lower electronic states, 2 runs (88 to 101 atoms): 34 to 53 s each on 16 vCPUs (AMD EPYC).", "searches for saddles and their ends with a learned potential, and not DFT (101 atoms): 18 s on one shared H100.", "rev-vdW-DF2 force constants of an adsorbate by finite differences in our DFT code, 3 runs (101 atoms): 730 to 1,029 s each on 16 vCPUs (AMD EPYC)."]}